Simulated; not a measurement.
{"formula": "NaSn3P3", "space_group": "Pmc2_1", "property": "Bader charges", "method": {"name": "r²SCAN+rVV10, with Bader's analysis of the density", "program": "our DFT code", "known_error": "In our tests on over 100 crystals, our DFT code's and VASP's mean charges of an element differed by 0.01 e in the median, and by about 0.3 e at most, in perchlorates, where our DFT code's match a calculation with all the electrons."}, "notes": ["Sites are numbered by element in the order of the structure's list, and are given only where an element's atoms differ by 0.05 e or more.", "A Bader charge is not an oxidation state: in a salt it's usually smaller, and in an alloy it also counts how the atoms share the space.", "Our own script averages the atoms' charges, and gives any maximum of the density on a bond between two like atoms of a non-metal or metalloid to those atoms.", "The values leave out spin–orbit coupling.", "The remaining notes are on the crystal's structure and ground state.", "The gap in r²SCAN+rVV10 is typically 20 to 30% too narrow, by our tests."], "values": {"mean_charges_e": {"Na": 0.84, "Sn": 0.68, "P": -0.96}, "charges_of_unlike_sites_e": {"Sn1": 0.43, "Sn2": 0.61, "Sn3": 0.99, "P1": -0.88, "P2": -1.04, "P3": -0.95}, "mean_basin_volumes_Å3": {"Na": 10.0, "Sn": 26.8, "P": 31.3}}, "structure": {"cell": {"a": 3.887, "b": 8.624, "c": 10.995}, "sites": [["Na", "2a", 0, 0.1475, 0], ["Sn", "2a", 0, 0.1685, 0.2854], ["Sn", "2a", 0, 0.4962, 0.3596], ["Sn", "2b", 0.5, 0.2977, 0.5968], ["P", "2a", 0, 0.2495, 0.7381], ["P", "2b", 0.5, 0.0953, 0.4326], ["P", "2b", 0.5, 0.4328, 0.0055]], "relaxed_in": "r²SCAN+rVV10", "starting_structure": "a calculated one, made by putting other elements into a structure from the Materials Project or the Crystallography Open Database and relaxing it with the learned potential PET-OMat"}, "ground_state": {"method": "r²SCAN+rVV10", "program": "our DFT code", "energy_above_hull_meV_per_atom": 16, "magnetic_order": "none"}, "run_times": {"this_property": ["Our DFT code, r²SCAN+rVV10 single point with Bader charges (14 atoms, 120 k-points): 27 s on 4 vCPUs (AMD EPYC)."]}}